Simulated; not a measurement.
{"material": "Pnma ZrPtGe(100) on P6₃/mmc Co(10-10)", "family": "joints between two conductors", "design": {"substrate": "Co", "film": "ZrPtGe", "fit": 1}, "method": "One abrupt interface between two stoichiometric slabs in vacuum, at 0 K, with the film strained to the substrate. Each crystal was relaxed beforehand in r²SCAN+rVV10 in VASP. The learned potential PET-MAD ranked its faces and endings, and with D3 chose the arrangement, and but for a ferromagnet set the film's thinning and inner displacements and each slab's far face, which DFT holds as they are. r²SCAN+rVV10 in our DFT code (PAW, 480 eV, dipole correction) relaxed up to 6 Å on each side of the interface, and the same atoms of each slab alone, for up to three pairs of endings. The values are those of the pair with the highest work of separation less what its two cuts cost in the potential.", "check_against_measurements": {"summary": "The works were compared with published values for 30 pairs. The 6 pairs of solid elements, whose values rest on estimated surface energies, were 0.27 J/m² off (root mean square), but the 24 of a metal on a carbide, nitride or boride, mostly measured as liquid drops and then raised by 28% (the median by which the solid metals' calculated surface energies exceed their liquids' measured surface tensions), were 1.3 J/m² too high on average, and their differences hardly beat predicting none (1.15 against 1.26 J/m²). The work functions of 41 faces, nearly all of elements, were 0.31 eV off, and 0.11 eV too low on average. Works between other compounds, and the distance, are unchecked. About a fifth of the library was added after this comparison: most of its magnets, ordered alloys and semimetals, every crystal of over 24 atoms, and those with Pr, Nd or a noble gas.", "properties": {"work of separation": {"bar": "missed, with an error in a change of 1.18 J/m², against a bar of 0.45 and 1.44 for predicting no change", "least_change_taken_as_resolved": "1.45 J/m²"}, "contact potential": {"bar": "missed, with an error in a change of 0.41 eV, against a bar of 0.30 and 0.82 for predicting no change", "least_change_taken_as_resolved": "0.45 eV"}}}, "known_limit": "Where a line on other endings gives only their values, their warnings weren't printed. Such an ending may have a field, charge in its bands, next to no gap or rearranged atoms, as about half of those in a test of junctions did.", "warnings": ["Nothing tests whether the two crystals would react, or whether this interface could be grown. Other faces, endings or oxygen contents can give very different values."], "substrate": {"formula": "Co", "space_group": "P6_3/mmc", "lattice_lengths_A": [2.466, 2.466, 4.003], "face": "(10-10)", "cells_in_the_ending": 1, "outer_planes_before_relaxing": "Co, Co at 0.7 Å, Co at 2.1 Å, Co at 2.8 Å", "bare_work_function_eV": 4.83}, "film": {"formula": "ZrPtGe", "space_group": "Pnma", "lattice_lengths_A": [6.677, 3.977, 7.685], "face": "(100)", "cells_in_the_ending": 1, "outer_planes_before_relaxing": "Zr, Zr at 0.4 Å, Pt at 1.1 Å, Ge₂ at 1.9 Å", "bare_work_function_eV": 3.65}, "fit": "1 cell of ZrPtGe(100) on 3 of Co(10-10), with [010] along [0001], in 29.6 Å² and 60 atoms; the film is strained by +0.6% and −3.7% in the plane and +1.7% along its normal", "values": {"work_of_separation_J_per_m2": 3.94, "shortest_distance_across_A": 2.49, "contact_potential_eV": -1.18}, "standard_errors": {}, "definitions": {"work_of_separation_J_per_m2": "The energy to part the interface into two relaxed slabs, with the film still strained.", "shortest_distance_across_A": "The shortest distance between an atom of the substrate and one of the film.", "contact_potential_eV": "The film's work function less the substrate's, on the bare faces that join."}, "search": ["the learned potential PET-MAD, with D3's dispersion, relaxed 30 placings of 3 pairs of endings, and has a work of separation of 4.84 J/m² for this one", "Co ends, before relaxing and in one cell of its face, in Co, Co at 0.7 Å, Co at 2.1 Å, Co at 2.8 Å", "ZrPtGe ends, before relaxing and in one cell of its face, in Zr, Zr at 0.4 Å, Pt at 1.1 Å, Ge₂ at 1.9 Å", "the potential has no spin, and was given Ni in place of Co", "in the search, ferromagnetic Co kept its bulk's structure throughout"], "other_endings": ["in the same DFT with ZrPtGe ending in Pt, Ge₂ at 0.7 Å, Pt at 1.4 Å, Zr at 2.2 Å, which ranks 0.41 J/m² behind: contact potential +0.09 eV and work of separation 3.51 J/m²", "in the same DFT with ZrPtGe ending in Zr, Pt at 0.8 Å, Ge₂ at 1.5 Å, Pt at 2.2 Å, which ranks 0.68 J/m² behind: contact potential −1.82 eV and work of separation 3.39 J/m²"], "bonding": "shortest distance across 2.49 Å (Zr–Co, the film's atom first); contacts within 1.17 times their covalent radii and 0.7 Å of both atoms' shortest: Zr–Co 33.8 per nm² at 2.49–3.12 Å, Pt–Co 6.8 per nm² at 2.76–2.89 Å", "structure": {"cell_A": [[0.0, 4.003, 0.0], [-7.399, 0.0, 0.0], [0.0, 0.0, 38.4]], "symbols": "Co Co Co Co Co Co Co Co Co Co Co Co Co Co Co Co Co Co Co Co Co Co Co Co Co Co Co Co Co Co Co Co Co Co Co Co Pt Ge Ge Pt Zr Zr Pt Ge Ge Pt Zr Zr Pt Ge Ge Pt Zr Zr Pt Ge Ge Pt Zr Zr", "substrate_atoms": 36, "positions_from_the_learned_potential_A": [[-3.7, 3.0, 6.53], [-4.93, 1.0, 7.24], [-2.47, 3.0, 8.66], [-3.7, 1.0, 9.37], [-3.7, 3.0, 10.8], [-4.93, 1.0, 11.51], [-2.47, 3.0, 12.93], [-3.7, 1.0, 13.65], [-3.7, 3.0, 15.07], [-4.93, 1.0, 15.78], [-2.47, 3.0, 17.21], [-3.7, 1.0, 17.92], [-1.23, 3.0, 6.53], [-2.47, 1.0, 7.24], [-0.0, 3.0, 8.66], [-1.23, 1.0, 9.37], [-1.23, 3.0, 10.8], [-2.47, 1.0, 11.51], [-0.0, 3.0, 12.93], [-1.23, 1.0, 13.65], [-1.23, 3.0, 15.07], [-2.47, 1.0, 15.78], [-0.0, 3.0, 17.21], [-1.23, 1.0, 17.92], [-6.17, 3.0, 6.53], [-7.4, 1.0, 7.24], [-4.93, 3.0, 8.66], [-6.17, 1.0, 9.37], [-6.17, 3.0, 10.8], [-7.4, 1.0, 11.51], [-4.93, 3.0, 12.93], [-6.17, 1.0, 13.65], [-6.17, 3.0, 15.07], [-7.4, 1.0, 15.78], [-4.93, 3.0, 17.21], [-6.17, 1.0, 17.92], [-4.25, 3.0, 31.78], [-5.74, 1.0, 31.87], [-1.73, 3.0, 31.56], [-0.52, 1.0, 30.61], [-3.29, 1.0, 30.04], [-6.1, 3.0, 29.75], [-1.47, 3.0, 28.81], [-0.1, 1.0, 28.12], [-3.84, 3.0, 28.09], [-5.15, 1.0, 27.4], [-2.35, 1.0, 26.58], [-7.03, 3.0, 26.27], [-4.24, 3.0, 25.45], [-5.57, 1.0, 24.78], [-1.89, 3.0, 24.67], [-0.54, 1.0, 24.05], [-3.36, 1.0, 23.17], [-6.04, 3.0, 22.91], [-1.46, 3.0, 21.99], [-0.05, 1.0, 21.5], [-3.89, 3.0, 21.28], [-5.16, 1.0, 20.47], [-2.38, 1.0, 19.97], [-6.9, 3.0, 19.52]], "relaxed_positions_A": [[-3.7, 3.0, 6.53], [-4.93, 1.0, 7.24], [-2.47, 3.0, 8.66], [-3.7, 1.0, 9.37], [-3.7, 3.0, 10.8], [-4.93, 1.0, 11.51], [-2.47, 3.0, 12.93], [-3.7, 1.0, 13.66], [-3.69, 3.0, 15.14], [-4.97, 1.0, 15.76], [-2.4, 3.0, 17.6], [-3.79, 1.0, 17.86], [-1.23, 3.0, 6.53], [-2.47, 1.0, 7.24], [0.0, 3.0, 8.66], [-1.23, 1.0, 9.37], [-1.23, 3.0, 10.8], [-2.47, 1.0, 11.51], [-0.01, 3.0, 12.94], [-1.25, 1.0, 13.63], [-1.28, 3.0, 15.07], [-2.5, 1.0, 15.8], [0.01, 3.0, 17.07], [-1.14, 1.0, 17.73], [-6.17, 3.0, 6.53], [-7.4, 1.0, 7.24], [-4.93, 3.0, 8.66], [-6.17, 1.0, 9.37], [-6.17, 3.0, 10.8], [-7.4, 1.0, 11.51], [-4.91, 3.0, 12.93], [-6.16, 1.0, 13.6], [-6.13, 3.0, 15.02], [-7.37, 1.0, 15.66], [-4.91, 3.0, 17.22], [-6.14, 1.0, 17.89], [-4.25, 3.0, 31.81], [-5.74, 1.0, 31.9], [-1.73, 3.0, 31.59], [-0.53, 1.0, 30.63], [-3.29, 1.0, 30.06], [-6.1, 3.0, 29.78], [-1.48, 3.0, 28.83], [-0.1, 0.99, 28.15], [-3.84, 3.0, 28.11], [-5.15, 1.0, 27.42], [-2.35, 1.0, 26.61], [-7.04, 3.0, 26.3], [-4.24, 3.0, 25.47], [-5.59, 1.0, 24.81], [-1.89, 3.0, 24.71], [-0.56, 1.0, 24.06], [-3.36, 1.0, 23.22], [-6.08, 3.0, 22.94], [-1.49, 3.0, 22.02], [-0.02, 1.0, 21.47], [-3.9, 3.0, 21.32], [-5.09, 1.0, 20.44], [-2.34, 1.0, 19.99], [-6.97, 3.0, 19.53]], "largest_force_eV_per_A": 0.072}, "run_times": ["structure search with the learned potential PET-MAD and D3 (60 atoms): 188 s on 16 vCPUs (AMD EPYC).", "r²SCAN+rVV10 relaxation of a slab in our DFT code (60 atoms): 1,155 s on 16 vCPUs (AMD EPYC).", "r²SCAN+rVV10 single point of a slab in our DFT code, 6 runs (24 to 60 atoms): 30 to 1,011 s each on 16 vCPUs (AMD EPYC, Intel Xeon).", "r²SCAN+rVV10 relaxation of a slab in our DFT code, 5 runs (24 to 60 atoms): 30 to 779 s each on 16 vCPUs (AMD EPYC, Intel Xeon).", "r²SCAN+rVV10 relaxation of a slab in our DFT code (24 atoms): 126 s on 16 vCPUs (Intel Xeon).", "r²SCAN+rVV10 single point of a slab in our DFT code (24 atoms): 44 s on 16 vCPUs (AMD EPYC)."]}